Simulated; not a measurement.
{"formula": "CsVH2Br8", "space_group": "P-1", "property": "spin–orbit splittings at the band edges", "method": {"name": "r²SCAN with spin–orbit coupling", "program": "dft", "known_error": "In our tests on 11 semiconductors with no atom heavier than tellurium, r²SCAN's split-off energies were typically 5% under the measured ones (in Carrier and Wei, arXiv:cond-mat/0403409), while its gaps are usually too narrow, and its spin splittings have had only one test against measurement (Sakano et al., arXiv:1205.3005)."}, "notes": ["The bands, and so the gap, were made self-consistent with spin–orbit coupling, with no atom moved.", "The crystal has an inversion, which with time reversal keeps every level twofold, so no band's spins are split."], "caution": "Some of these results are doubtful; see the notes after them.", "structure": {"cell": {"a": 6.55, "b": 6.414, "c": 9.118, "alpha": 88.81, "beta": 118.41, "gamma": 81.31}, "sites": [["Cs", "1a", 0, 0, 0], ["V", "1b", 0, 0, 0.5], ["H", "2i", 0.5329, 0.6289, 0.7103], ["Br", "2i", 0.0042, 0.3066, 0.3453], ["Br", "2i", 0.2993, 0.1072, 0.7559], ["Br", "2i", 0.312, 0.7905, 0.4546], ["Br", "2i", 0.6672, 0.5553, 0.8896]], "relaxed_in": "r²SCAN+rVV10", "starting_structure": "a calculated one from the Alexandria database"}, "values": {"r²SCAN_gap_without_the_coupling_eV": 0.62, "r²SCAN_gap_with_the_coupling_eV": 0.54, "valence_top_at": "Γ", "conduction_bottom_at": "Γ", "valence_spin_splitting_meV": 0, "valence_spin_splitting_coefficient_α_eV_Å": 0, "conduction_spin_splitting_meV": 0, "conduction_spin_splitting_coefficient_α_eV_Å": 0}, "ground_state": {"method": "r²SCAN+rVV10", "program": "dft", "energy_above_hull_meV_per_atom": 38, "magnetic_order": "none"}, "notes_on_the_results": {"notes": ["Without the coupling, the conduction edge at Γ has three levels within 266 meV. With it, the second pair of levels there lies 134 meV higher than the first, and the third 279 meV higher. The closest fit to one threefold level has a split-off energy of 75 meV. That doesn't count as a value, since unrelated levels can fit an energy so far under their spread by chance.", "Without the coupling, the valence edge isn't a threefold level that lies clear of the other bands, so it gets no split-off energy.", "The remaining notes are on the crystal's structure and ground state.", "The crystal's relaxation moved far from the starting structure.", "The crystal's strongest bonds, judged by their lengths, formed layers before its relaxation, and now form a three-dimensional network.", "At its size, the gap in r²SCAN+rVV10 is typically 20 to 40% too narrow, by our tests, and can be under half the real one."]}, "run_times": {"this_property": ["r²SCAN single point (12 atoms, 32 k-points): 12 s on 4 vCPUs (Intel Xeon).", "r²SCAN single point (12 atoms, 120 k-points): 10 s on 16 vCPUs (Intel Xeon).", "r²SCAN single point with band energies, 3 runs (12 atoms, 75 k-points): from 8 s (bands at 60 k-points) to 16 s (bands at 203 k-points) on 16 vCPUs (Intel Xeon), summing to 34 s.", "r²SCAN+SOC single point with band energies (12 atoms, 48 k-points, with a search for the band edges over many further k-points): 16 s on 16 vCPUs (Intel Xeon).", "Together these used 17 vCPU-minutes."]}}